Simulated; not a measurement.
{"formula": "MnF2", "space_group": "P4_2/mnm", "property": "the band gap in LAK, TASK, mTASK or HLE17, semilocal stand-ins for a hybrid", "method": {"name": "a meta-GGA made for gaps, starting from the crystal as relaxed in r²SCAN+U (U = 1.7 eV on Mn)", "program": "VASP 6.6.1", "settings": {"functional": "TASK"}, "run_in": "TASK", "in_general": "Each meta-GGA is self-consistent on the ground state's structure and magnetic order, without spin–orbit coupling. In our tests against measured gaps, mean errors for s–p semiconductors and wide-gap insulators were: TASK +0.1 and −0.5 eV, mTASK +0.4 and +0.5, LAK −0.2 and −2.4, HLE17 −0.3 and −1.7, and r²SCAN −0.6 and −2.5. All were low for oxides with empty d shells, and TASK averaged −0.7 in oxides and fluorides. VASP gives the levels, and our own scripts find the band edges. Any check in GPAW calls Libxc through a wrapper of our own for LAK and HLE17, and makes some of its PAW files afresh."}, "values": {"band_gap_in_TASK_in_eV": 5.39, "excess_of_the_least_direct_gap_over_the_band_gap_in_TASK_in_eV": 0.03}, "structure": {"cell": {"a": 4.887, "c": 3.319}, "sites": [["Mn", "2a", 0, 0, 0], ["F", "4f", 0.3051, 0.3051, 0]], "relaxed_in": "r²SCAN+U (U = 1.7 eV on Mn)", "starting_structure": "a measured one from the Crystallography Open Database"}, "notes_on_the_results": {"notes": ["Band gap in TASK, by VASP, on the structure and in the magnetic order that r²SCAN+U gave: 5.39 eV, indirect, from X to Γ. The least direct gap is 5.42 eV, at Γ.", "Band gap in r²SCAN+U itself, by our DFT code in the ground state: 3.65 eV, indirect, from X to Γ.", "Moments within atomic spheres in TASK: Mn 4.34 μB (r²SCAN+U has 4.26)."]}, "run_times": {"this_calculation": ["VASP, TASK ground state and band-edge search, including its r²SCAN start (6 atoms, 175 k-points, spin-polarised): 2.8 min on 16 vCPUs (Intel Xeon)."]}}